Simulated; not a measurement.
{"title": "A matched pair for the selective deposition of HfO₂: Hf(NMe₂)₄, with SiMe₂(C₂H₄CF₃)(NMe₂) as the inhibitor, on W(110) and on HfO₂", "precursor": "Hf(NMe₂)₄ [tetrakis(dimethylamido)hafnium]", "inhibitor": "SiMe₂(C₂H₄CF₃)(NMe₂) [(dimethylamino)dimethyl(3,3,3-trifluoropropyl)silane]", "series": ["Selective deposition: Hf(NMe₂)₄ [tetrakis(dimethylamido)hafnium], after each inhibitor, on two surfaces. The first is bare W(110), and the second is amorphous HfO₂ with 6.7 OH per nm²"], "method": "Plane-wave PAW DFT, on periodic slabs. Learned potentials quenched any glass and proposed the poses and paths, and r²SCAN+rVV10 refined the lowest, so it gives the structures, bond lengths and charges. The other functionals' energies are single points on those structures, with hybrids only where the slab has a gap. A lower pose or path may exist, and only a few sorts of first reaction were searched. On a layer those were up to three sorts at what is left of the surface, and one attack on the inhibitor.", "known_errors": "Such calculations failed our test of whether they predict a measured selectivity. A kinetic rule, which we fixed beforehand, turned their energies into a call of growth on one surface, on the other, or with no selectivity. It was right for 22 of 50 published cases (44%), where always saying “no selectivity” is right for 25. Of the 25 selective cases it got 6 and had 3 backwards, and it called 9 of the other 25 selective. Where all the functionals agreed it was right for 19 of 38. On 24 further cases it got 11, as does that same guess. This tests the slabs, the energies and that rule together, and says nothing of any one energy's accuracy. The simpler comparisons of rates that are given here weren't tested themselves, and neither they nor the methods' agreement should be read as a forecast of whether or where a film grows. Each surface is one small, ideal patch, which is taken to stay as it is. A rate is that of the most reactive site that was found, however scarce, so a face with few such sites can seem as reactive as one with many. Steps, grain boundaries, dirt, later reactions, the precursor's decomposition in the gas and the growth of nuclei are left out, so a ratio of first steps' rates isn't a film's selectivity. This method's transition states missed our check against measurements: r²SCAN+rVV10 put 18 of 19, mostly of small molecules on silicon and metals, lower against the gas than experiments do, and was off by 0.38 eV on average (76% of their mean size, or 3.7 decades in a rate at 250 °C), and rev-vdW-DF2 by 0.30 eV (59%). A second check judged r²SCAN+rVV10's mean errors by pass marks that we fixed beforehand. Its measurements are mostly of small molecules, and its desorptions mostly of weakly bound ones, near 200 K. The 55 free-energy barriers to desorption from metals were 22% off, mostly too high, which passes, but is no better than guessing one value for all (rev-vdW-DF2 was 30% off, mostly too low, and misses). Without Au and Ag r²SCAN+rVV10's error is 32%, which would miss. The 31 on bare oxides and graphite were 18% off, which passes (rev-vdW-DF2 was 29% off, and misses). The 20 prefactors of desorption were 1.5 decades off, mostly too high, which only just passes, but is no better than guessing one value for all. The 16 free-energy barriers to a first reaction on metals were 26% off, mostly too low, which misses (rev-vdW-DF2 was 26% off, mostly too low, and misses). The 14 free-energy barriers to a layer's decomposition on metals were 51% off, mostly too high, which misses, and is no better than guessing one value for all (rev-vdW-DF2 was 50% off, and misses). The worst was four times too high, in a perfect layer that left its fragments no free site, and 3 more layers gave no value. The 10 chances that a precursor reacts at a collision were 4.2 decades off, too high in 8, which misses, and is no better than guessing one value for all (rev-vdW-DF2 was 4.0 decades off, too high in 8, and misses). About half of those references are our estimates from the dose that saturates a face, whereas the calculation is for its best site. The 12 chances that H₂ or CH₄ reacts at a collision with a metal were 1.6 decades off, too high in 12, which passes (rev-vdW-DF2 was 1.0 decades off, too high in 10, and passes). The 43 full layers' densities were 27% off, which misses. On metals the outcome was right for 42 of 43 molecules that react on heating, and 18 of 27 that leave whole, which misses. Another 5 of its slowest cases hadn't ended. No rate was checked for a precursor of Mo, Ru or Hf, on a native oxide, or for any precursor on a layer.", "definitions": "Energies are electronic ones, in eV, with no zero-point term. A binding energy, a top and a reaction energy count from the surface and the molecule apart, and are negative where they lie lower. A reaction's top is its highest saddle, or what stands in for one, and its products may lie higher still. Its barrier is that top above the whole molecule's bound state, as it's given. No barrier was searched between that state and the gas or a path's start, so the desorption barrier is taken as the binding's size. A reaction's values are those of the site where its path was followed, and its product may lie lower at another. A table of the fastest reaction's rates takes each method's own fastest at each temperature. But on a layer each reaction's way in from the gas was followed too, and gives the top where it's the harder step. A layer's loss counts from the intact layer, with any co-reactant apart. It's that of one of the better-held molecules, so a weaker one may go sooner, and the last ones later. A method that has no value for it is given r²SCAN+rVV10's in the fates. Those and the uptakes are a freshly dosed layer's, before any co-reactant. A star marks what is bound to the surface, and ·H a molecule or ligand that has taken up a hydrogen.", "rates": {"about": "Rates are by transition-state theory, from each named method's energies on r²SCAN+rVV10's structures, with a value for each temperature. The spread is the range of the methods' logarithms. rev-vdW-DF2 and optB88-vdW are close kin, so their agreement shows little. Gases are ideal, with their translation, rigid rotation, symmetry number and spin. Calculated vibrations are r²SCAN+rVV10's harmonic ones, of the whole molecule and of the surface's light atoms that it engages. A small imaginary one counts as real, and any under 50 cm⁻¹ is raised to that. Estimated vibrations come from a rule of ours, which turns a gas's rigid motions into soft vibrations and is fitted to calculated ones, so their prefactors are only typical ones. On 919 calculated states, most of them outside that fit, it misses the free energy's thermal part by 12% on average (about 13-fold in a rate at 280 °C), and by far more with bulky ligands, so it's shifted to match a like calculated state where there is one. For a bulky precursor that is bonded or reacting on an insulator's layer, that shift instead comes from fits of ours to how tightly its structure is held, made on about 4,000 calculated states. With each face left out in turn, they miss those states' thermal part by 5% on average (about threefold in a rate at 250 °C). They're less sure in the most crowded states, and at a top that is no saddle. On a conductor's layer the same fits are used, and are less sure, since they were made on insulators. They're corrected there by half of their mean miss on the clean face, for that precursor or else for others. Every site is taken to cover 0.2 nm², to match the calculated one, to ignore its neighbours and to trap each molecule that strikes it while it's empty. Desorption follows from that by detailed balance. “At once” marks a constant over kT/h, about 10¹³ s⁻¹, where this theory fails and no spread is given. A reaction's rate is how fast an unreacted site is converted for good, if that were its only reaction. A product can fall back until its by-product leaves, or until a further step uses it up, which is assumed to take a second. Only the time that a site spends unreacted is counted, so a rate can exceed that step's. A layer's group that leaves as a molecule counts as lost only once it's in the gas. An H atom that splits off an arriving molecule on a metal is assumed not to return. The rate includes the wait for a molecule, so it can't exceed the collisions, and methods that all reach that limit may still differ on the barrier. Tunnelling, other conformers and a weakly bound molecule's free gliding are left out, so the spread isn't the whole error. These are single steps on an ideal face, and not rates of growth.", "celsius": [150, 250, 350], "pressures_Pa": {"precursor": 10, "inhibitor": 100}}, "surfaces": {"W(110)": {"is": "bare W(110)", "work_function_eV": {"r²SCAN+rVV10": 4.99}}, "HfO₂": {"is": "amorphous HfO₂ with 6.7 OH per nm²", "note": "This is one patch of 1.2 nm² of one glass, whose sites differ from each other and from other patches'.", "slab's_band_edges_from_the_vacuum_eV": {"r²SCAN+rVV10": {"highest_filled": -5.69, "lowest_empty": -1.4}, "HSE06-D3(BJ)": {"highest_filled": -6.39, "lowest_empty": -1.07}}}}, "precursor_on_the_clean_surfaces": {"W(110)": {"cell": "1.13 nm², 64 atoms before the gas, 3×3 k-points and 510 eV", "whole_molecule": {"held_by": "3 bonds between its Hf and the face's W and 3 bonds between its N and the face's W", "shortest_distances_Å": {"its Hf to the face's W": 2.97, "its N to the face's W": 2.3}, "its_most_stretched_bond": "Hf–N, by 7%", "bader_charge_of_the_bound_molecule_e": -0.37, "binding_energy_eV": {"r²SCAN+rVV10": -4.02, "rev-vdW-DF2": -3.41, "optB88-vdW": -3.36, "spread": "0.66 eV (16%)"}, "vibrations": "calculated", "desorption": {"log10_rate_constant_per_second": {"r²SCAN+rVV10": [-23.7, -14.6, -8.5], "rev-vdW-DF2": [-16.6, -8.8, -3.6], "optB88-vdW": [-15.9, -8.3, -3.2], "spread": [7.8, 6.3, 5.3]}}}, "fastest_reaction_by_r²SCAN+rVV10_at_250_C": {"equation": "Hf(NMe₂)₄ → C₈H₂₃HfN₄* + H*, by C–H scission", "sort": "scission of one of its C–H bonds", "lengths_at_its_top_Å": {"C–H, parting": 1.48}, "bader_charge_of_the_gas's_atoms_at_its_end_e": -1.24, "reaction_energy_eV": {"r²SCAN+rVV10": -4.89, "rev-vdW-DF2": -4.13, "optB88-vdW": -3.96, "spread": "0.93 eV (19%)"}, "vibrations": "calculated"}, "other_reactions": [{"equation": "Hf(NMe₂)₄ → Hf(NMe₂)₃* + NMe₂*", "doubts": ["Some of these results are doubtful; see the notes after them."], "r²SCAN+rVV10": {"reaction_energy_eV": -4.24}, "notes_on_the_results": {"doubts": ["At 250 °C its product mostly falls back.", "One of its bonds parts where no saddle was located, so its saddle is that of another stage."]}}]}, "HfO₂": {"doubts": ["Some of these results are doubtful; see the notes after them."], "whole_molecule": {"held_by": "1 bond between its Hf and the face's O, 1 bond between its N and the face's Hf and 1 hydrogen bond between its N and the face's H", "shortest_distances_Å": {"its Hf to the face's O": 2.13, "its N to the face's Hf": 2.33, "its N to the face's H": 1.88}, "its_most_stretched_bond": "Hf–N, by 11%", "bader_charge_of_the_bound_molecule_e": 0.07, "binding_energy_eV": {"r²SCAN+rVV10": -2.19, "rev-vdW-DF2": -1.83, "optB88-vdW": -2.14, "HSE06-D3(BJ)": -2.18, "ωB97M-V": -2.24, "spread": "0.41 eV (19%)"}, "vibrations": "calculated", "desorption": {"log10_rate_constant_per_second": {"r²SCAN+rVV10": [-2.5, 2.2, 5.5], "rev-vdW-DF2": [1.7, 5.7, 8.3], "optB88-vdW": [-1.9, 2.7, 5.9], "HSE06-D3(BJ)": [-2.4, 2.3, 5.5], "ωB97M-V": [-3.2, 1.7, 5.0], "spread": [4.9, 4.0, 3.3]}}}, "fastest_reaction_by_r²SCAN+rVV10_at_250_C": {"equation": "O–H* + Hf(NMe₂)₄ → O–Hf(NMe₂)₃* + HNMe₂", "doubts": ["Some of these results are doubtful; see the notes after them."], "sort": "exchange of its NMe₂ with the face's O–H", "lengths_at_its_top_Å": {"O–H, parting": 1.1, "H–N, forming": 1.5, "Hf–O, forming": 2.56}, "desorption_barrier_of_the_by_product_eV": {"r²SCAN+rVV10": 1.08, "rev-vdW-DF2": 0.94, "optB88-vdW": 1.08, "HSE06-D3(BJ)": 0.92, "ωB97M-V": 1.17, "spread": "0.25 eV (23%)"}, "vibrations": "calculated and estimated", "notes_on_the_results": {"doubts": ["Another proposed path, which might be lower, came to nothing in DFT."]}}, "other_reactions": [{"equation": "Hf(NMe₂)₄ → HfC₈H₂₄N₄(H)*, with what it took from the face in brackets", "no_result": "DFT followed it, but its top, its product or its rate was unsound, so its values are left out. As calculated it wasn't clearly faster than those that are given, though it might be."}, {"equation": "Hf(NMe₂)₄ → Hf(NMe₂)₃* + NMe₂*", "no_result": "DFT followed it, but its top, its product or its rate was unsound, so its values are left out. As calculated it wasn't clearly faster than those that are given, though it might be."}], "notes_on_the_results": {"doubts": ["The face has rearranged under the bound molecule, in that 1 of its Hf–O bonds parted. The binding includes that, and no barrier to it was searched for."]}}}, "inhibitor_on_the_clean_surfaces": {"W(110)": {"cell": "1.13 nm², 64 atoms before the gas, 3×3 k-points and 570 eV", "whole_molecule": {"held_by": "1 bond between its N and the face's W", "shortest_distances_Å": {"its N to the face's W": 2.43}, "its_most_stretched_bond": "Si–N, by 6%", "bader_charge_of_the_bound_molecule_e": -0.14, "binding_energy_eV": {"r²SCAN+rVV10": -1.53, "rev-vdW-DF2": -1.21, "optB88-vdW": -1.3, "spread": "0.32 eV (21%)"}, "vibrations": "calculated", "desorption": {"log10_prefactor_per_second_at_250_C": 20.1, "log10_rate_constant_per_second": {"r²SCAN+rVV10": [2.3, 5.7, 8.0], "rev-vdW-DF2": [6.1, 8.8, 10.6], "optB88-vdW": [5.0, 7.9, 9.9], "spread": [3.8, 3.1, 2.6]}}}, "fastest_reaction_by_r²SCAN+rVV10_at_250_C": {"equation": "SiMe₂(C₂H₄CF₃)(NMe₂) → C₇H₁₅F₃NSi* + H*, by C–H scission", "doubts": ["Some of these results are doubtful; see the notes after them."], "sort": "scission of one of its C–H bonds", "lengths_at_its_top_Å": {"C–H, parting": 1.38}, "bader_charge_of_the_gas's_atoms_at_its_end_e": -1.13, "reaction_energy_eV": {"r²SCAN+rVV10": -2.58, "rev-vdW-DF2": -2.12, "optB88-vdW": -2.06, "spread": "0.52 eV (20%)"}, "vibrations": "calculated", "log10_prefactor_per_second_at_250_C": 12.3, "notes_on_the_results": {"doubts": ["Its reaction energy is that of a lower form of the product, to which no way was calculated."]}}, "other_reactions": [{"equation": "SiMe₂(C₂H₄CF₃)(NMe₂) → SiMe₂(C₂H₄CF₃)* + NMe₂*", "doubts": ["Some of these results are doubtful; see the notes after them."], "r²SCAN+rVV10": {"reaction_energy_eV": -2.55}, "notes_on_the_results": {"doubts": ["Another proposed path, which might be lower, came to nothing in DFT.", "On its path the molecule comes near its periodic image, so the values include that contact.", "Its reaction energy is that of a lower form of the product, to which no way was calculated."]}}, {"equation": "SiMe₂(C₂H₄CF₃)(NMe₂) → SiC₆H₁₃NF₃* + CH₃*", "doubts": ["Some of these results are doubtful; see the notes after them."], "r²SCAN+rVV10": {"reaction_energy_eV": -3.19}, "notes_on_the_results": {"doubts": ["Its reaction energy is that of a lower form of the product, to which no way was calculated."]}}]}, "HfO₂": {"whole_molecule": {"held_by": "1 bond between its N and the face's Hf", "shortest_distances_Å": {"its N to the face's Hf": 2.68}, "its_most_stretched_bond": "Si–N, by 4%", "bader_charge_of_the_bound_molecule_e": 0.0, "binding_energy_eV": {"r²SCAN+rVV10": -1.37, "rev-vdW-DF2": -1.04, "optB88-vdW": -1.43, "HSE06-D3(BJ)": -1.44, "ωB97M-V": -1.51, "spread": "0.47 eV (34%)"}, "vibrations": "calculated", "desorption": {"log10_prefactor_per_second_at_250_C": 20.2, "log10_rate_constant_per_second": {"r²SCAN+rVV10": [5.5, 8.3, 10.2], "rev-vdW-DF2": [9.3, 11.4, 12.8], "optB88-vdW": [4.7, 7.6, 9.6], "HSE06-D3(BJ)": [4.6, 7.6, 9.6], "ωB97M-V": [3.7, 6.9, 9.0], "spread": [5.6, 4.5, 3.8]}}}, "fastest_reaction_by_r²SCAN+rVV10_at_250_C": {"equation": "O–H* + SiMe₂(C₂H₄CF₃)(NMe₂) → O–SiMe₂(C₂H₄CF₃)* + HNMe₂", "doubts": ["Some of these results are doubtful; see the notes after them."], "sort": "exchange of its NMe₂ with the face's O–H", "lengths_at_its_top_Å": {"O–H, parting": 2.09, "H–N, forming": 1.03, "Si–O, forming": 2.19}, "reaction_energy_with_the_by_product_in_the_gas_eV": {"r²SCAN+rVV10": -1.41, "rev-vdW-DF2": -1.15, "optB88-vdW": -1.4, "HSE06-D3(BJ)": -1.41, "ωB97M-V": -1.44, "spread": "0.29 eV (21%)"}, "vibrations": "calculated", "log10_prefactor_per_second_at_250_C": 12.2, "notes_on_the_results": {"doubts": ["Its saddle is that of one stage of the reaction, and wasn't joined to the reactants and the product, so a higher one may lie on the way."]}}, "other_reactions": [{"equation": "SiMe₂(C₂H₄CF₃)(NMe₂) → SiMe₂(C₂H₄CF₃)* + NMe₂*", "doubts": ["Some of these results are doubtful; see the notes after them."], "r²SCAN+rVV10": {"reaction_energy_eV": -0.72}, "notes_on_the_results": {"doubts": ["At 250 °C its product mostly falls back.", "One of its bonds parts where no saddle was located, so its saddle is that of another stage."]}}]}}, "inhibitor_layers": {"W(110)": {"form": "a layer of SiC₆H₁₃NF₃ and CH₃ from SiMe₂(C₂H₄CF₃)(NMe₂), held by Si–W and N–W bonds (SiMe₂(C₂H₄CF₃)(NMe₂) → SiC₆H₁₃NF₃* + CH₃*)", "molecules_in_the_cell": 2, "molecules_per_nm2": 1.3, "height_Å": 6.5, "bonds_to_the_face_of_its_largest_fragment": {"Si–W": {"for_each_molecule": 2.5, "mean_Å": 2.72}, "N–W": {"for_each_molecule": 1.0, "mean_Å": 2.27}}, "share_of_the_face_hidden_from_above": 0.82, "widest_opening_from_above_Å": 2.2, "widest_opening_with_one_missing_Å": 6.1, "energy_of_adding_the_first_eV": {"r²SCAN+rVV10": -3.08, "rev-vdW-DF2": -2.64, "optB88-vdW": -2.53, "spread": "0.55 eV (18%)"}, "loss_by_heat": {"equation": "C₆H₁₃F₃NSi* → CH₃* + C₅H₁₀F₃NSi*", "doubts": ["Only the scission of one of each molecule's Si–C bonds was searched. Its other bonds may part far sooner.", "Some of these results are doubtful; see the notes after them."], "reaction_energy_eV": {"r²SCAN+rVV10": 0.66, "rev-vdW-DF2": 0.62, "optB88-vdW": 0.64, "spread": "0.04 eV (6%)"}, "vibrations": "calculated and estimated", "log10_rate_of_crossing_its_top_per_molecule_per_second": {"r²SCAN+rVV10": [2.2, 4.3, 5.7], "rev-vdW-DF2": [2.7, 4.7, 6.0], "optB88-vdW": [2.7, 4.6, 6.0], "spread": [0.5, 0.4, 0.3]}, "notes_on_the_results": {"doubts": ["By r²SCAN+rVV10 at 250 °C its product mostly falls back, so its rate of crossing is an upper limit on its decomposing by this path.", "In C₆H₁₃F₃NSi* → CH₃* + C₅H₁₀F₃NSi* nothing was followed to the gas. Its products lie where the path ended, which may be far above their lowest places. So the molecule may decompose nearly as fast as it crosses that top."]}}}, "HfO₂": {"form": "a layer of SiC₅H₁₀F₃ from SiMe₂(C₂H₄CF₃)(NMe₂), held by Si–O bonds, in place of some of the face's H (SiMe₂(C₂H₄CF₃)(NMe₂) + H* → SiC₅H₁₀F₃* + C₂H₇N)", "molecules_in_the_cell": 2, "molecules_per_nm2": 1.7, "height_Å": 3.6, "bonds_to_the_face": {"Si–O": {"for_each_molecule": 1.0, "mean_Å": 1.64}}, "share_of_the_face_hidden_from_above": 0.74, "widest_opening_from_above_Å": 3.4, "widest_opening_with_one_missing_Å": 7.3, "face's_protons_left_in_the_cell": {"O–H": 6}, "energy_of_adding_the_first_eV": {"r²SCAN+rVV10": -1.41, "rev-vdW-DF2": -1.15, "optB88-vdW": -1.39, "HSE06-D3(BJ)": -1.4, "ωB97M-V": -1.44, "spread": "0.29 eV (21%)"}, "loss_by_heat": {"equation": "C₅H₁₀F₃OSi* + H* → C₅H₁₁F₃OSi", "note": "In r²SCAN+rVV10 its top is crossed far faster than this, and the rate is set by the escape of what leaves.", "reaction_energy_with_the_by_product_adsorbed_eV": {"r²SCAN+rVV10": 0.76, "rev-vdW-DF2": 0.65, "optB88-vdW": 0.7, "HSE06-D3(BJ)": 0.71, "ωB97M-V": 0.83, "spread": "0.18 eV (24%)"}, "reaction_energy_with_the_by_product_in_the_gas_eV": {"r²SCAN+rVV10": 2.44, "rev-vdW-DF2": 2.02, "optB88-vdW": 2.42, "HSE06-D3(BJ)": 2.33, "ωB97M-V": 2.57, "spread": "0.55 eV (23%)"}, "vibrations": "calculated", "log10_rate_per_molecule_per_second": {"r²SCAN+rVV10": [-8.5, -3.1, 0.5], "rev-vdW-DF2": [-3.5, 0.9, 3.8], "optB88-vdW": [-8.3, -3.0, 0.6], "HSE06-D3(BJ)": [-7.2, -2.1, 1.3], "ωB97M-V": [-10.1, -4.4, -0.6], "spread": [6.6, 5.3, 4.4]}}}}, "precursor_on_a_full_layer": {"W(110)": {"note": "These take the layer as given, though r²SCAN+rVV10 doesn't show it to stay at 150 or 250 or 350 °C.", "cell": "1.48 nm², with 140 atoms in the slab and its layer, 2×2 k-points and a cutoff of 570 eV", "doubts": ["Some of these results are doubtful; see the notes after them."], "whole_molecule": {"held_by": "no bond or hydrogen bond, going by distances", "shortest_distances_Å": {"its H to an inhibitor's H": 1.99}, "height_of_its_Hf_above_the_undisturbed_layer's_highest_heavy_atom_Å": -1.7, "bader_charge_of_the_bound_molecule_e": 0.0, "binding_energy_eV": {"r²SCAN+rVV10": -1.13, "rev-vdW-DF2": -0.96, "optB88-vdW": -1.38, "spread": "0.42 eV (37%)"}, "vibrations": "estimated", "desorption": {"log10_prefactor_per_second_at_250_C": 19.1, "log10_rate_constant_per_second": {"r²SCAN+rVV10": [7.0, 9.3, 10.9], "rev-vdW-DF2": [9.0, 10.9, 12.2], "optB88-vdW": [3.9, 6.9, 8.8], "spread": [5.1, 4.0, 3.4]}}}, "fastest_reaction_by_r²SCAN+rVV10_at_250_C": {"equation": "Hf(NMe₂)₄ → C₈H₂₃HfN₄* + H*, by C–H scission", "doubts": ["Some of these results are doubtful; see the notes after them."], "sort": "scission of one of its C–H bonds", "lengths_at_its_top_Å": {"C–H, parting": 1.71}, "reaction_energy_eV": {"r²SCAN+rVV10": -1.25, "rev-vdW-DF2": -0.83, "optB88-vdW": -0.95, "spread": "0.42 eV (34%)"}, "vibrations": "estimated", "log10_prefactor_per_second_at_250_C": 11.5, "notes_on_the_results": {"doubts": ["By r²SCAN+rVV10 at 250 °C its H could return within a second, so its rate holds only if that H is carried off.", "Its saddle wasn't followed down to the reactants and the products.", "The search moved inhibitors by up to 1.8 Å across the face, and the energies include that. No barrier to those moves was calculated, so the layer may block more than this shows."]}}, "other_reactions": [{"equation": "Hf(NMe₂)₄ → Hf(NMe₂)₃* + NMe₂*", "doubts": ["Some of these results are doubtful; see the notes after them."], "r²SCAN+rVV10": {"reaction_energy_eV": -0.81}, "notes_on_the_results": {"doubts": ["At 250 °C its product mostly falls back.", "Its saddle wasn't followed down to the reactants and the products.", "The search moved inhibitors by up to 1.9 Å across the face, and the energies include that. No barrier to those moves was calculated, so the layer may block more than this shows."]}}, {"equation": "[C₆H₁₃F₃NSi]* + Hf(NMe₂)₄ → NMe₂* + [C₆H₁₃F₃NSi]Hf(NMe₂)₃*, where the inhibitor's group is in square brackets, and the product has changes beyond this equation (1 C–H bond parted)", "doubts": ["Some of these results are doubtful; see the notes after them."], "r²SCAN+rVV10": {"reaction_energy_eV": -0.6}, "notes_on_the_results": {"doubts": ["Its saddle wasn't followed down to the reactants and the products.", "The search met a form of the layer that lies 0.26 eV below the one that it was given, and its energies count from that.", "Other bonds changed too, or an inhibitor was pushed up, and the energies include that."]}}], "notes_on_the_results": {"doubts": ["The search moved inhibitors by up to 1.7 Å across the face, and the energies include that. No barrier to those moves was calculated, so the layer may block more than this shows."]}}, "HfO₂": {"note": "These take the layer as given, though r²SCAN+rVV10 doesn't show it to stay at 350 °C.", "not_searched": ["The clean face's reaction Hf(NMe₂)₄ → Hf(NMe₂)₃* + NMe₂* wasn't searched here."], "whole_molecule": {"held_by": "no bond or hydrogen bond, going by distances", "shortest_distances_Å": {"its H to an inhibitor's H": 2.17}, "height_of_its_Hf_above_the_undisturbed_layer's_highest_heavy_atom_Å": 1.2, "bader_charge_of_the_bound_molecule_e": 0.03, "binding_energy_eV": {"r²SCAN+rVV10": -0.8, "rev-vdW-DF2": -0.65, "optB88-vdW": -1.05, "HSE06-D3(BJ)": -0.85, "ωB97M-V": -0.9, "spread": "0.40 eV (50%)"}, "vibrations": "estimated", "desorption": {"log10_prefactor_per_second_at_250_C": 19.1, "log10_rate_constant_per_second": {"r²SCAN+rVV10": [10.9, 12.5, "at once"], "rev-vdW-DF2": [12.6, "at once", "at once"], "optB88-vdW": [7.9, 10.1, 11.5], "HSE06-D3(BJ)": [10.3, 12.0, "at once"], "ωB97M-V": [9.7, 11.5, 12.7], "spread": [4.7, null, null]}}}, "other_reactions": [{"equation": "Hf(NMe₂)₄ → HfC₈H₂₄N₄(H)*, with what it took from the face in brackets", "doubts": ["Some of these results are doubtful; see the notes after them."], "r²SCAN+rVV10": {"reaction_energy_eV": -0.33}, "notes_on_the_results": {"doubts": ["At 250 °C its product mostly falls back.", "Its product has a HfC₈H₂₅N₄ with no bond to the face or the layer. Whether that would stay wasn't calculated.", "Other bonds changed too, or an inhibitor was pushed up, and the energies include that."]}}, {"equation": "O–[C₅H₁₀F₃Si]* + Hf(NMe₂)₄ → O–Hf(NMe₂)₃* + [C₅H₁₀F₃Si]NMe₂, where the inhibitor's group is in square brackets", "doubts": ["Some of these results are doubtful; see the notes after them."], "r²SCAN+rVV10": {"reaction_energy_with_the_by_product_in_the_gas_eV": -0.25}, "notes_on_the_results": {"doubts": ["Its saddle wasn't followed down to the reactants and the products.", "Other bonds changed too, or an inhibitor was pushed up, and the energies include that."]}}]}}, "precursor_on_a_layer_with_one_molecule_missing": {"W(110)": {"note": "These take the layer as given, though r²SCAN+rVV10 doesn't show it to stay at 150 or 250 or 350 °C.", "cell": "1.48 nm², with 112 atoms in the slab and its layer, 2×2 k-points and a cutoff of 570 eV", "not_searched": ["No further reaction was searched, since in the learned potential the precursor reacts freely with the face itself."], "whole_molecule": {"held_by": "bonding of its Hf to the face's W and bonding of its N to the face's W", "shortest_distances_Å": {"its N to the face's W": 2.28, "its Hf to the face's W": 2.94}, "height_of_its_Hf_above_the_undisturbed_layer's_highest_heavy_atom_Å": -2.3, "bader_charge_of_the_bound_molecule_e": -0.36, "binding_energy_eV": {"r²SCAN+rVV10": -2.94, "rev-vdW-DF2": -2.42, "optB88-vdW": -2.51, "spread": "0.52 eV (18%)"}, "vibrations": "estimated", "desorption": {"log10_prefactor_per_second_at_250_C": 24.4, "log10_rate_constant_per_second": {"r²SCAN+rVV10": [-9.8, -3.3, 1.1], "rev-vdW-DF2": [-3.6, 1.7, 5.4], "optB88-vdW": [-4.7, 0.9, 4.6], "spread": [6.2, 5.0, 4.3]}}}, "fastest_reaction_by_r²SCAN+rVV10_at_250_C": {"equation": "Hf(NMe₂)₄ → C₈H₂₃HfN₄* + H*, by C–H scission", "sort": "scission of one of its C–H bonds", "lengths_at_its_top_Å": {"C–H, parting": 1.48}, "reaction_energy_eV": {"r²SCAN+rVV10": -3.84, "rev-vdW-DF2": -3.23, "optB88-vdW": -3.24, "spread": "0.61 eV (16%)"}, "vibrations": "estimated", "log10_prefactor_per_second_at_250_C": 13.3}}, "HfO₂": {"note": "These take the layer as given, though r²SCAN+rVV10 doesn't show it to stay at 350 °C.", "not_searched": ["The clean face's reaction Hf(NMe₂)₄ → Hf(NMe₂)₃* + NMe₂* wasn't searched here."], "whole_molecule": {"held_by": "hydrogen bonding of its N to the face's H", "shortest_distances_Å": {"its N to the face's H": 1.73}, "height_of_its_Hf_above_the_undisturbed_layer's_highest_heavy_atom_Å": -1.6, "bader_charge_of_the_bound_molecule_e": 0.11, "binding_energy_eV": {"r²SCAN+rVV10": -1.36, "rev-vdW-DF2": -1.08, "optB88-vdW": -1.57, "HSE06-D3(BJ)": -1.52, "ωB97M-V": -1.41, "spread": "0.49 eV (36%)"}, "vibrations": "estimated", "desorption": {"log10_prefactor_per_second_at_250_C": 19.1, "log10_rate_constant_per_second": {"r²SCAN+rVV10": [4.2, 7.1, 9.0], "rev-vdW-DF2": [7.6, 9.8, 11.3], "optB88-vdW": [1.7, 5.0, 7.3], "HSE06-D3(BJ)": [2.3, 5.5, 7.7], "ωB97M-V": [3.6, 6.6, 8.6], "spread": [5.9, 4.8, 4.0]}}}, "other_reactions": [{"equation": "Hf(NMe₂)₄ → HfC₈H₂₄N₄(H)*, with what it took from the face in brackets", "doubts": ["Some of these results are doubtful; see the notes after them."], "r²SCAN+rVV10": {"reaction_energy_eV": -1.25}, "notes_on_the_results": {"doubts": ["At 250 °C its product mostly falls back.", "Its product has a HfC₈H₂₅N₄ with no bond to the face or the layer. Whether that would stay wasn't calculated."]}}, {"equation": "O–[C₅H₁₀F₃Si]* + Hf(NMe₂)₄ → O–Hf(NMe₂)₃* + [C₅H₁₀F₃Si]NMe₂, where the inhibitor's group is in square brackets", "doubts": ["Some of these results are doubtful; see the notes after them."], "r²SCAN+rVV10": {"reaction_energy_with_the_by_product_in_the_gas_eV": -0.25}, "notes_on_the_results": {"doubts": ["Its saddle wasn't followed down to the reactants and the products.", "Other bonds changed too, or an inhibitor was pushed up, and the energies include that."]}}]}}, "comparison": {"about": "These are calculated steps on ideal slabs, and no forecast of whether or where a film grows, even where the methods agree. A rule that we built on such steps called 22 of 50 published cases of selective deposition rightly (44%), where always saying “no selectivity” gets 25. What follows comes from the same states as the rates above. The precursor's uptake is how often an empty site gains it for at least a second. Where the bound molecule stays that long, every collision is assumed to count, less any that a calculated saddle before that state turns back. Otherwise it's the collisions times the chance of its likeliest reaction that leaves its central atom there. It has a range where a product can fall back or carry that atom off, or where the whole molecule, if it ignored its neighbours, would fill most sites but leaves within a second, as the further step that uses that state up takes a second or no time. Where r²SCAN+rVV10 has a by-product leave within that second, its calculated exit is the further step, and gives no range. By our own criterion the inhibitor stays where a lone molecule takes the layer's form within 100 s at 100 Pa, and then can't return to the gas within a second. A form that loses an H to a metal, or an acidic one to a bare metallic nitride's N or a metal's adsorbed O (whose hop to the metal is assumed), stays instead unless it's over 0.2 eV uphill in free energy, with that H adsorbed or gone as H₂ at 0.1 Pa, and always where we lack the H's energy. The layer is then taken to be complete, unless heat removes one of its molecules, or takes one over the top of a scission on a metal (other than a β hydrogen's), within a second, which may only thin it, and the precursor then has no rate. Nor has it where a form that wouldn't last crosses such a top, or loses one of two fragments other than H, sooner than it returns to the gas. Otherwise, where no form stays the surface is taken to be clean, though a few molecules may still break there, and where only another form does, whose layer wasn't calculated, the precursor has no rate. A layer is full by our own cut-off on what a further molecule gains, and a missing molecule's site is as it was before the inhibitor came. Further bonds, cross-links and reactions of a molecule's leftover ligands are left out, and only a few sorts of loss were searched. A form that has given off a by-product is assumed not to return, though on a hydroxylated oxide it might, by taking a neighbouring OH's proton.", "the_inhibitor's_fate": {"W(110)": {"note": "These leave out a possible way of decomposing, which wasn't searched.", "r²SCAN+rVV10": ["thins or decomposes", "thins or decomposes", "thins or decomposes"], "rev-vdW-DF2": ["thins or decomposes", "thins or decomposes", "thins or decomposes"], "optB88-vdW": ["thins or decomposes", "thins or decomposes", "thins or decomposes"]}, "HfO₂": {"r²SCAN+rVV10": ["stays", "stays", "thins or decomposes"], "rev-vdW-DF2": ["stays", "reacts too slowly to stay", "reacts too slowly to stay"], "optB88-vdW": ["stays", "stays", "thins or decomposes"], "HSE06-D3(BJ)": ["stays", "stays", "thins or decomposes"], "ωB97M-V": ["stays", "stays", "stays"]}}, "log10_of_the_precursor's_uptake_on_W(110)_over_that_on_HfO₂": {"without the inhibitor": {"r²SCAN+rVV10": [0.0, 0.0, 0.0], "rev-vdW-DF2": [0.0, 0.0, 0.2], "optB88-vdW": [0.0, 0.0, 0.0], "spread": [0.0, 0.0, 0.2]}}, "at_250_C": {"the inhibitor": "By r²SCAN+rVV10, on W(110) the inhibitor thins or decomposes, and on HfO₂ it stays. On W(110) heat breaks up a better-held molecule of the layer in very roughly 10^-4 s (C₆H₁₃F₃NSi* → CH₃* + C₅H₁₀F₃NSi*, +0.7 eV), though its fragments may rejoin. What that leaves can differ from the calculated gap. On W(110) the layer's form comes from a reaction in which its Si–C bond parts, but a lone molecule mostly reacts by scission of one of its C–H bonds, from which no way to that form was calculated. On HfO₂ one more molecule would still lower the free energy, by about 0.6 eV, so a real layer may be denser, and may block better. On HfO₂ no rate is given for the layer's loss by H₂O. By rev-vdW-DF2, on HfO₂ it reacts too slowly to stay. The film's own surface is like HfO₂, so in this model further doses of the inhibitor would fare on the film as they do there.", "without the inhibitor": "By r²SCAN+rVV10, on W(110) the precursor binds by 4.0 eV and stays, and is assumed to be taken up at every collision, which is an upper limit, as any barrier on its way in is left out. On HfO₂ the precursor is taken up by reacting (O–H* + Hf(NMe₂)₄ → O–Hf(NMe₂)₃* + HNMe₂), at about 10^4 s⁻¹. Its calculated uptake is within tenfold on the two by all 3 methods. It's over 1 s⁻¹ on both by all 3 methods."}}, "run_times": {"about": "Measured hours of all the calculations that this pair draws on, most of which other records share. A card is a GPU.", "programs": ["dft", "dft", "PET-MAD-S 1.6.0", "dft-python", "simple-dftd3 1.7"], "r²SCAN+rVV10": {"core_hours": 2455.0}, "rev-vdW-DF2": {"core_hours": 191.92}, "optB88-vdW": {"core_hours": 198.44}, "HSE06-D3(BJ)": {"core_hours": 131.93, "card_hours": 0.08}, "ωB97M-V": {"core_hours": 626.37, "card_hours": 0.18}, "searches, and other runs": {"core_hours": 621.08, "card_hours": 0.4}}}